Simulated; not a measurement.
{"pair": "Sc–Cu", "atomic_numbers": [21, 29], "series": ["Short-range repulsion between Sc and another atom", "Short-range repulsion between Cu and another atom"], "about": "The energy of two neutral atoms as they're pushed together, over that of the separate atoms in the same method. It sets how an ion scatters and slows in plasma etching, sputtering and implantation. Each value is that of the lowest electronic state found with the nuclei at rest. A real collision can be too fast to stay in that state, and can eject electrons, and in a solid the neighbours change the last few eV.", "method": "All-electron calculations in PySCF, spin-unrestricted, with scalar relativity (spin-free X2C), Gaussian nuclei, density fitting and no spin–orbit coupling. The basis is Dyall's uncontracted all-electron triple-zeta one, to which we added even-tempered diffuse functions, and d and f functions in its gaps. It has no counterpoise correction. Of the functionals, r²SCAN is the main one, and only ωB97M-V has a term for dispersion.", "search": "At each distance r²SCAN searched the spins and the numbers of filled σ, π, δ and φ orbitals, in the like double-zeta basis, with real orbitals and the symmetry C2v. It moved one electron at a time, tried the neighbouring distances' configurations and orbitals, and tried opposite spins on the two atoms. The other methods ranked up to twelve of its configurations within 2 eV of its lowest, in that basis. Its own lowest few and each of theirs were then run in the triple-zeta basis, where each method gives its lowest. They all start from r²SCAN's orbitals, so they can miss a state that it puts higher or lacks, as where Hartree–Fock would part the two spins further, or slide into another of the same symmetry. No solution's stability was tested, so one may be a saddle point, and too high. For each free atom, up to eight within 2 eV were run in every method. A d-block atom was also run from every high-spin filling of its s and d orbitals, and of their hybrids. Under about 100 eV, Hartree–Fock then made a like search of its own for the pair, and gives the lower of its two results. MP2 and CCSD(T) weren't run on that search's states.", "correlated_methods": "CCSD(T) is unrestricted MP2 in the triple-zeta basis, plus the difference between CCSD(T) and MP2 in the double-zeta one, without its highest empty orbitals. For the pair it's the lowest over the configurations that are lowest in r²SCAN, ωB97M-V or MP2. A run with an amplitude over 0.6 has broken down, and isn't counted, for the pair or for an atom. CCSD(T) also needs the same Hartree–Fock determinant in both bases. So under 100 eV it isn't given where a jump in the difference between their MP2 correlation energies suggests otherwise, as at about 0.2% of points. MP2 and CCSD(T) correlate the outer 30 of the 50 electrons, and are given only at distances where a gap still lies between those and the rest. In MP2 tests of four heavy pairs that freeze shallow shells, that raised the repulsion by up to 4% at 20 to 110 eV, and by up to 16% at a few eV.", "formulas": "ZBL, Kr–C and Molière aren't calculations of this pair. They're the general screened Coulomb formulas that simulators of sputtering and implantation use, with the last two on Firsov's screening length, as in SDTrimSP's manual (Mutzke et al., report IPP 2019-02).", "numerical_checks": "A sample of 89 pairs was searched again, about twice as widely. Atoms with open d shells are the hardest to search, and there is one such atom in 39 of those pairs, and two in 14. Of the sample's 1845 distances, the second search was over 0.05 eV lower at 5 (at worst by 0.08 eV, for Mg–La at 2.2 Å, or 4% of its energy of 2.11 eV), and the first at 4 (at worst by 0.12 eV, for Br–Zr at 2 Å, or 7.1% of its energy of -1.67 eV). At 24 test geometries of 12 pairs, a much finer grid, exact integrals on the same density, and dropping fewer nearly dependent functions each moved r²SCAN's repulsion by at most 0.004 eV, and at most 0.7%.", "lab_check": "This sort of pair hasn't been checked against measurements, which we have only for pairs of noble gases. Pairs of noble gases missed our check against 26 curves of 14 pairs, which were fitted to the scattering of fast beams between 1954 and 1974, and mostly come from one review (Leonas, Sov. Phys. Usp. 15, 266 (1973)). At the middles of those curves, from 0.4 to 78 eV, r²SCAN's closest approach is off by a mean 5.4% (the mark was 5%, the signed mean is +3.7% and the worst 13%), CCSD(T)'s by 5.4% and the ZBL formula's by 9.7%. In its changes between pairs, of a mean 0.61 Å, r²SCAN is off by 21% (the mark was a third), with the right sign in 219 of the 222 over 0.1 Å.", "doubts": ["Some of these results are doubtful; see the notes after them."], "free_atoms_in_r²SCAN": {"Sc": {"spin": 1, "highest_filled_level_eV": -3.69}, "Cu": {"spin": 1, "highest_filled_level_eV": -4.91}}, "energies_eV": [{"distance_Å": 0.2, "r²SCAN": 11228.0, "LDA": 11207.5, "PBE0": 11223.9, "ωB97M-V": 11229.6, "Hartree–Fock": 11236.9, "MP2": 11237.9, "CCSD(T)": 11236.5, "ZBL": 11025.5, "Kr–C": 11062.4, "Molière": 10728.6}, {"distance_Å": 0.25, "r²SCAN": 6840.0, "LDA": 6824.3, "PBE0": 6836.8, "ωB97M-V": 6841.2, "Hartree–Fock": 6844.1, "MP2": 6846.8, "CCSD(T)": 6844.9, "ZBL": 6815.6, "Kr–C": 6916.8, "Molière": 6843.1}, {"distance_Å": 0.3, "r²SCAN": 4391.7, "LDA": 4379.2, "PBE0": 4389.4, "ωB97M-V": 4393.1, "Hartree–Fock": 4393.4, "MP2": 4396.5, "CCSD(T)": 4394.8, "ZBL": 4458.2, "Kr–C": 4575.9, "Molière": 4660.2}, {"distance_Å": 0.35, "r²SCAN": 2972.8, "LDA": 2962.1, "PBE0": 2971.1, "ωB97M-V": 2974.0, "Hartree–Fock": 2974.7, "MP2": 2977.4, "CCSD(T)": 2975.5, "ZBL": 3041.0, "Kr–C": 3150.4, "Molière": 3322.5}, {"distance_Å": 0.4, "r²SCAN": 2107.7, "LDA": 2098.6, "PBE0": 2106.2, "ωB97M-V": 2108.8, "Hartree–Fock": 2109.8, "MP2": 2111.9, "CCSD(T)": 2110.3, "ZBL": 2143.4, "Kr–C": 2235.5, "Molière": 2447.8}, {"distance_Å": 0.45, "r²SCAN": 1538.6, "LDA": 1531.0, "PBE0": 1537.7, "ωB97M-V": 1539.9, "Hartree–Fock": 1541.9, "MP2": 1543.1, "CCSD(T)": 1541.6, "ZBL": 1551.2, "Kr–C": 1625.0, "Molière": 1847.1}, {"distance_Å": 0.5, "r²SCAN": 1098.9, "LDA": 1092.9, "PBE0": 1098.5, "ωB97M-V": 1100.6, "Hartree–Fock": 1101.6, "MP2": 1102.1, "CCSD(T)": 1101.3, "ZBL": 1147.2, "Kr–C": 1204.9, "Molière": 1418.9}, {"distance_Å": 0.6, "r²SCAN": 566.4, "LDA": 562.7, "PBE0": 566.4, "ωB97M-V": 567.9, "Hartree–Fock": 567.5, "MP2": 568.5, "CCSD(T)": 567.8, "ZBL": 660.5, "Kr–C": 695.1, "Molière": 869.6}, {"distance_Å": 0.7, "r²SCAN": 313.7, "LDA": 311.1, "PBE0": 314.0, "ωB97M-V": 315.2, "Hartree–Fock": 315.4, "MP2": 315.4, "CCSD(T)": 315.0, "ZBL": 400.6, "Kr–C": 421.8, "Molière": 551.7}, {"distance_Å": 0.8, "r²SCAN": 185.6, "LDA": 183.6, "PBE0": 186.2, "ωB97M-V": 187.2, "Hartree–Fock": 188.3, "MP2": 187.0, "CCSD(T)": 187.1, "ZBL": 252.5, "Kr–C": 266.0, "Molière": 358.2}, {"distance_Å": 0.9, "r²SCAN": 114.4, "LDA": 112.6, "PBE0": 115.2, "ωB97M-V": 116.0, "Hartree–Fock": 118.2, "MP2": 115.5, "CCSD(T)": 116.1, "ZBL": 164.0, "Kr–C": 172.8, "Molière": 236.5}, {"distance_Å": 1.0, "r²SCAN": 71.22, "LDA": 69.6, "PBE0": 72.17, "ωB97M-V": 72.88, "Hartree–Fock": 75.89, "MP2": 72.13, "CCSD(T)": 72.95, "ZBL": 109.1, "Kr–C": 114.9, "Molière": 158.2}, {"distance_Å": 1.1, "r²SCAN": 43.96, "LDA": 42.48, "PBE0": 45.06, "ωB97M-V": 45.67, "Hartree–Fock": 48.99, "MP2": 44.83, "CCSD(T)": 45.75, "ZBL": 74.07, "Kr–C": 77.78, "Molière": 106.9}, {"distance_Å": 1.2, "r²SCAN": 26.83, "LDA": 25.46, "PBE0": 28.01, "ωB97M-V": 28.55, "Hartree–Fock": 31.96, "MP2": 27.5, "CCSD(T)": 28.59, "ZBL": 51.19, "Kr–C": 53.4, "Molière": 72.82}, {"distance_Å": 1.3, "r²SCAN": 16.2, "LDA": 14.93, "PBE0": 17.42, "ωB97M-V": 17.89, "Hartree–Fock": 21.31, "MP2": 16.76, "CCSD(T)": 17.92, "ZBL": 35.94, "Kr–C": 37.07, "Molière": 49.96}, {"distance_Å": 1.4, "r²SCAN": 9.665, "LDA": 8.486, "PBE0": 10.86, "ωB97M-V": 11.3, "Hartree–Fock": 14.65, "MP2": 10.34, "CCSD(T)": 11.32, "ZBL": 25.61, "Kr–C": 25.96, "Molière": 34.49}, {"distance_Å": 1.5, "r²SCAN": 5.631, "LDA": 4.529, "PBE0": 6.775, "ωB97M-V": 7.19, "Hartree–Fock": 10.41, "MP2": 6.525, "CCSD(T)": 7.22, "ZBL": 18.49, "Kr–C": 18.31, "Molière": 23.93}, {"distance_Å": 1.6, "r²SCAN": 3.11, "LDA": 2.047, "PBE0": 4.187, "ωB97M-V": 4.567, "Hartree–Fock": 7.496, "MP2": 4.17, "CCSD(T)": 4.45, "ZBL": 13.52, "Kr–C": 13.0, "Molière": 16.68}, {"distance_Å": 1.8, "r²SCAN": 0.217, "LDA": -0.743, "PBE0": 1.122, "ωB97M-V": 1.461, "Hartree–Fock": 3.994, "MP2": 1.158, "CCSD(T)": 1.269, "ZBL": 7.473, "Kr–C": 6.639, "Molière": 8.191}, {"distance_Å": 2.0, "r²SCAN": -1.141, "LDA": -1.95, "PBE0": -0.375, "ωB97M-V": -0.078, "Hartree–Fock": 2.044, "MP2": -0.661, "CCSD(T)": -0.286, "ZBL": 4.293, "Kr–C": 3.441, "Molière": 4.073}, {"distance_Å": 2.2, "r²SCAN": -1.83, "LDA": -2.402, "PBE0": -1.155, "ωB97M-V": -0.879, "Hartree–Fock": 0.9, "MP2": -1.273, "CCSD(T)": -1.051, "ZBL": 2.546, "Kr–C": 1.804, "Molière": 2.046}], "closest_approach": {"about": "The turning point of a head-on collision with that energy in the centre-of-mass frame, by interpolating each method's energies.", "values": [{"energy_eV": 1, "distance_Å": {"r²SCAN": 1.729, "LDA": 1.658, "PBE0": 1.812, "ωB97M-V": 1.847, "Hartree–Fock": 2.176, "MP2": 1.813, "CCSD(T)": 1.826, "ZBL": 2.584, "Kr–C": 2.385, "Molière": 2.411}, "formulas'_errors_in_%_of_r²SCAN's_distance": {"ZBL": 49.4, "Kr–C": 38.0, "Molière": 39.4}, "of_the_methods_but_Hartree–Fock": {"spread_in_%_of_r²SCAN's_distance": 10.9, "against_ZBL": "all stop the atoms closer together"}}, {"energy_eV": 3, "distance_Å": {"r²SCAN": 1.605, "LDA": 1.556, "PBE0": 1.661, "ωB97M-V": 1.683, "Hartree–Fock": 1.889, "MP2": 1.665, "CCSD(T)": 1.673, "ZBL": 2.136, "Kr–C": 2.042, "Molière": 2.089}, "formulas'_errors_in_%_of_r²SCAN's_distance": {"ZBL": 33.1, "Kr–C": 27.2, "Molière": 30.1}, "of_the_methods_but_Hartree–Fock": {"spread_in_%_of_r²SCAN's_distance": 7.9, "against_ZBL": "all stop the atoms closer together"}}, {"energy_eV": 10, "distance_Å": {"r²SCAN": 1.393, "LDA": 1.372, "PBE0": 1.418, "ωB97M-V": 1.427, "Hartree–Fock": 1.512, "MP2": 1.407, "CCSD(T)": 1.428, "ZBL": 1.7, "Kr–C": 1.677, "Molière": 1.743}, "formulas'_errors_in_%_of_r²SCAN's_distance": {"ZBL": 22.0, "Kr–C": 20.4, "Molière": 25.1}, "of_the_methods_but_Hartree–Fock": {"spread_in_%_of_r²SCAN's_distance": 4.0, "against_ZBL": "all stop the atoms closer together"}}, {"energy_eV": 30, "distance_Å": {"r²SCAN": 1.177, "LDA": 1.168, "PBE0": 1.186, "ωB97M-V": 1.189, "Hartree–Fock": 1.215, "MP2": 1.182, "CCSD(T)": 1.19, "ZBL": 1.353, "Kr–C": 1.359, "Molière": 1.438}, "formulas'_errors_in_%_of_r²SCAN's_distance": {"ZBL": 14.9, "Kr–C": 15.4, "Molière": 22.1}, "of_the_methods_but_Hartree–Fock": {"spread_in_%_of_r²SCAN's_distance": 1.8, "against_ZBL": "all stop the atoms closer together"}}, {"energy_eV": 100, "distance_Å": {"r²SCAN": 0.928, "LDA": 0.925, "PBE0": 0.93, "ωB97M-V": 0.932, "Hartree–Fock": 0.937, "MP2": 0.93, "CCSD(T)": 0.932, "ZBL": 1.022, "Kr–C": 1.035, "Molière": 1.117}, "formulas'_errors_in_%_of_r²SCAN's_distance": {"ZBL": 10.1, "Kr–C": 11.5, "Molière": 20.3}, "of_the_methods_but_Hartree–Fock": {"spread_in_%_of_r²SCAN's_distance": 0.8, "against_ZBL": "all stop the atoms closer together"}}, {"energy_eV": 300, "distance_Å": {"r²SCAN": 0.708, "LDA": 0.707, "PBE0": 0.708, "ωB97M-V": 0.709, "Hartree–Fock": 0.709, "MP2": 0.709, "CCSD(T)": 0.709, "ZBL": 0.762, "Kr–C": 0.773, "Molière": 0.842}, "formulas'_errors_in_%_of_r²SCAN's_distance": {"ZBL": 7.6, "Kr–C": 9.2, "Molière": 18.9}, "of_the_methods_but_Hartree–Fock": {"spread_in_%_of_r²SCAN's_distance": 0.4, "against_ZBL": "all stop the atoms closer together"}}, {"energy_eV": 1000, "distance_Å": {"r²SCAN": 0.514, "LDA": 0.513, "PBE0": 0.514, "ωB97M-V": 0.514, "Hartree–Fock": 0.514, "MP2": 0.514, "CCSD(T)": 0.514, "ZBL": 0.524, "Kr–C": 0.533, "Molière": 0.571}, "formulas'_errors_in_%_of_r²SCAN's_distance": {"ZBL": 1.9, "Kr–C": 3.7, "Molière": 11.0}, "of_the_methods_but_Hartree–Fock": {"spread_in_%_of_r²SCAN's_distance": 0.2, "against_ZBL": "all stop the atoms closer together"}}, {"energy_eV": 3000, "distance_Å": {"r²SCAN": 0.3488, "LDA": 0.3483, "PBE0": 0.3487, "ωB97M-V": 0.3488, "Hartree–Fock": 0.3488, "MP2": 0.349, "CCSD(T)": 0.3489, "ZBL": 0.3519, "Kr–C": 0.3569, "Molière": 0.3662}, "formulas'_errors_in_%_of_r²SCAN's_distance": {"ZBL": 0.9, "Kr–C": 2.3, "Molière": 5.0}, "of_the_methods_but_Hartree–Fock": {"spread_in_%_of_r²SCAN's_distance": 0.2, "against_ZBL": "all stop the atoms closer together"}}]}, "momentum_transfer_cross_section": {"about": "The classical scattering integral of 1 − cos θ over the impact area, at that energy in the centre-of-mass frame, by our own quadrature. A calculated curve counts only where it's positive, so the pair's attraction is left out. The nuclear stopping is the energy that the moving atom loses to one at rest, integrated over the impact area, and so is that area times half its loss in a head-on collision. It's for the elements' mean masses, and leaves out electronic stopping.", "values": [{"energy_eV": 100, "area_Å²": {"r²SCAN": 3.17, "LDA": 3.15, "PBE0": 3.19, "ωB97M-V": 3.2, "MP2": 3.18, "CCSD(T)": 3.2, "ZBL": 3.9, "Kr–C": 4.0, "Molière": 4.6}, "formulas'_errors_in_%_of_r²SCAN's_area": {"ZBL": 23.0, "Kr–C": 26.1, "Molière": 44.9}, "nuclear_stopping": {"Sc on Cu": {"energy_in_the_laboratory_eV": 171, "eV_Å²": {"r²SCAN": 263.0, "ZBL": 324.0}}, "Cu on Sc": {"energy_in_the_laboratory_eV": 241, "eV_Å²": {"r²SCAN": 372.0, "ZBL": 457.0}}}}, {"energy_eV": 300, "area_Å²": {"r²SCAN": 1.91, "LDA": 1.9, "PBE0": 1.91, "ωB97M-V": 1.91, "MP2": 1.91, "CCSD(T)": 1.91, "ZBL": 2.24, "Kr–C": 2.31, "Molière": 2.73}, "formulas'_errors_in_%_of_r²SCAN's_area": {"ZBL": 17.3, "Kr–C": 21.0, "Molière": 43.0}, "nuclear_stopping": {"Sc on Cu": {"energy_in_the_laboratory_eV": 512, "eV_Å²": {"r²SCAN": 475.0, "ZBL": 557.0}}, "Cu on Sc": {"energy_in_the_laboratory_eV": 724, "eV_Å²": {"r²SCAN": 671.0, "ZBL": 788.0}}}}, {"energy_eV": 1000, "area_Å²": {"r²SCAN": 1.02, "LDA": 1.02, "PBE0": 1.02, "ωB97M-V": 1.02, "MP2": 1.02, "CCSD(T)": 1.02, "ZBL": 1.11, "Kr–C": 1.15, "Molière": 1.35}, "formulas'_errors_in_%_of_r²SCAN's_area": {"ZBL": 8.9, "Kr–C": 12.6, "Molière": 32.1}, "nuclear_stopping": {"Sc on Cu": {"energy_in_the_laboratory_eV": 1707, "eV_Å²": {"r²SCAN": 844.0, "ZBL": 919.0}}, "Cu on Sc": {"energy_in_the_laboratory_eV": 2414, "eV_Å²": {"r²SCAN": 1190.0, "ZBL": 1300.0}}}}, {"energy_eV": 3000, "area_Å²": {"r²SCAN": 0.519, "LDA": 0.518, "PBE0": 0.519, "ωB97M-V": 0.519, "MP2": 0.52, "CCSD(T)": 0.52, "ZBL": 0.527, "Kr–C": 0.545, "Molière": 0.601}, "formulas'_errors_in_%_of_r²SCAN's_area": {"ZBL": 1.5, "Kr–C": 4.9, "Molière": 15.8}, "nuclear_stopping": {"Sc on Cu": {"energy_in_the_laboratory_eV": 5122, "eV_Å²": {"r²SCAN": 1290.0, "ZBL": 1310.0}}, "Cu on Sc": {"energy_in_the_laboratory_eV": 7241, "eV_Å²": {"r²SCAN": 1820.0, "ZBL": 1850.0}}}}]}, "electronic_states": {"about": "In r²SCAN. The screening is the energy as a share of the bare nuclei's repulsion. The spin is the excess of electrons with one spin over those with the other, or 2S. Where S² is well over S(S + 1), the determinant mixes several spin states, and its spin needn't be the true ground state's. Other methods' spins are given where their lowest configuration's differs. A dipole is positive if the second atom's end is. The next configuration's energy is over the lowest's, and is given only where one that was run lies within 1 eV. It has to differ in its numbers of σ, π, δ or φ electrons, or of doubly filled orbitals.", "values": [{"distance_Å": 0.2, "screening": 0.256, "electrons": "21 σ, 23 π, 6 δ", "spin": 4, "S²": 6.01, "highest_filled_level_eV": -4.67, "dipole_D": 1.26, "starts_tried": 21}, {"distance_Å": 0.25, "screening": 0.195, "electrons": "21 σ, 24 π, 5 δ", "spin": 2, "S²": 2.01, "highest_filled_level_eV": -3.53, "dipole_D": 1.39, "spin_in_other_methods": {"ωB97M-V": 0, "MP2": 0, "CCSD(T)": 0}, "next_configuration_eV": 0.24, "starts_tried": 15}, {"distance_Å": 0.3, "screening": 0.15, "electrons": "22 σ, 24 π, 4 δ", "spin": 2, "S²": 2.01, "highest_filled_level_eV": -4.24, "dipole_D": -1.54, "next_configuration_eV": 0.61, "starts_tried": 12}, {"distance_Å": 0.35, "screening": 0.119, "electrons": "22 σ, 24 π, 4 δ", "spin": 0, "S²": 0.49, "highest_filled_level_eV": -5.09, "dipole_D": -0.73, "next_configuration_eV": 0.31, "starts_tried": 12}, {"distance_Å": 0.4, "screening": 0.0961, "electrons": "22 σ, 24 π, 4 δ", "spin": 0, "S²": 0.0, "highest_filled_level_eV": -5.82, "dipole_D": -2.87, "starts_tried": 14}, {"distance_Å": 0.45, "screening": 0.079, "electrons": "22 σ, 24 π, 4 δ", "spin": 0, "S²": 0.0, "highest_filled_level_eV": -4.78, "dipole_D": -5.14, "next_configuration_eV": 0.21, "starts_tried": 18}, {"distance_Å": 0.5, "screening": 0.0627, "electrons": "24 σ, 22 π, 4 δ", "spin": 2, "S²": 2.01, "highest_filled_level_eV": -4.72, "dipole_D": -0.59, "starts_tried": 17}, {"distance_Å": 0.6, "screening": 0.0388, "electrons": "24 σ, 22 π, 4 δ", "spin": 2, "S²": 2.01, "highest_filled_level_eV": -3.78, "dipole_D": -3.59, "starts_tried": 16}, {"distance_Å": 0.7, "screening": 0.025, "electrons": "24 σ, 22 π, 4 δ", "spin": 2, "S²": 2.01, "highest_filled_level_eV": -3.69, "dipole_D": -4.47, "starts_tried": 16}, {"distance_Å": 0.8, "screening": 0.0169, "electrons": "24 σ, 22 π, 4 δ", "spin": 2, "S²": 2.02, "highest_filled_level_eV": -3.74, "dipole_D": -5.07, "next_configuration_eV": 0.72, "starts_tried": 18}, {"distance_Å": 0.9, "screening": 0.0117, "electrons": "24 σ, 22 π, 4 δ", "spin": 2, "S²": 2.02, "highest_filled_level_eV": -3.78, "dipole_D": -5.52, "next_configuration_eV": 0.43, "starts_tried": 18}, {"distance_Å": 1.0, "screening": 0.00812, "electrons": "24 σ, 22 π, 4 δ", "spin": 2, "S²": 2.02, "highest_filled_level_eV": -3.78, "dipole_D": -5.74, "next_configuration_eV": 0.28, "starts_tried": 18}, {"distance_Å": 1.1, "screening": 0.00551, "electrons": "24 σ, 22 π, 4 δ", "spin": 2, "S²": 2.03, "highest_filled_level_eV": -3.73, "dipole_D": -5.63, "next_configuration_eV": 0.23, "starts_tried": 18}, {"distance_Å": 1.2, "screening": 0.00367, "electrons": "24 σ, 22 π, 4 δ", "spin": 2, "S²": 2.07, "highest_filled_level_eV": -3.65, "dipole_D": -5.31, "next_configuration_eV": 0.23, "starts_tried": 18}, {"distance_Å": 1.3, "screening": 0.0024, "electrons": "24 σ, 22 π, 4 δ", "spin": 2, "S²": 2.1, "highest_filled_level_eV": -3.54, "dipole_D": -5.06, "next_configuration_eV": 0.23, "starts_tried": 18}, {"distance_Å": 1.4, "screening": 0.00154, "electrons": "24 σ, 22 π, 4 δ", "spin": 2, "S²": 2.1, "highest_filled_level_eV": -3.38, "dipole_D": -4.97, "next_configuration_eV": 0.21, "starts_tried": 16}, {"distance_Å": 1.5, "screening": 0.000963, "electrons": "24 σ, 22 π, 4 δ", "spin": 2, "S²": 2.08, "highest_filled_level_eV": -3.2, "dipole_D": -4.97, "next_configuration_eV": 0.14, "starts_tried": 19}, {"distance_Å": 1.6, "screening": 0.000567, "electrons": "24 σ, 22 π, 4 δ", "spin": 2, "S²": 2.06, "highest_filled_level_eV": -3.01, "dipole_D": -5.04, "next_configuration_eV": 0.02, "starts_tried": 19}, {"distance_Å": 1.8, "screening": 4.46e-05, "electrons": "25 σ, 21 π, 4 δ", "spin": 2, "S²": 2.01, "highest_filled_level_eV": -3.41, "dipole_D": -1.87, "spin_in_other_methods": {"MP2": 0, "CCSD(T)": 0}, "next_configuration_eV": 0.11, "starts_tried": 20}, {"distance_Å": 2.0, "screening": -0.00026, "electrons": "25 σ, 20 π, 5 δ", "spin": 2, "S²": 2.01, "highest_filled_level_eV": -3.08, "dipole_D": -1.05, "spin_in_other_methods": {"MP2": 0, "CCSD(T)": 0}, "next_configuration_eV": 0.01, "starts_tried": 19}, {"distance_Å": 2.2, "screening": -0.000459, "electrons": "25 σ, 20 π, 5 δ", "spin": 2, "S²": 2.01, "highest_filled_level_eV": -3.17, "dipole_D": -1.36, "spin_in_other_methods": {"MP2": 0, "CCSD(T)": 0}, "next_configuration_eV": 0.11, "starts_tried": 19}]}, "convergence_with_the_basis": [{"distance_Å": 0.35, "r²SCAN_eV": {"double_zeta": 3020.1, "triple_zeta": 2972.8, "quadruple_zeta": 2970.5}, "triple_over_quadruple_in_%": 0.1}, {"distance_Å": 0.7, "r²SCAN_eV": {"double_zeta": 320.8, "triple_zeta": 313.7, "quadruple_zeta": 313.4}, "triple_over_quadruple_in_%": 0.1}, {"distance_Å": 1.2, "r²SCAN_eV": {"double_zeta": 27.89, "triple_zeta": 26.83, "quadruple_zeta": 26.72}, "triple_over_quadruple_in_%": 0.4}, {"distance_Å": 1.6, "r²SCAN_eV": {"double_zeta": 3.306, "triple_zeta": 3.11, "quadruple_zeta": 3.089}, "triple_over_quadruple_in_%": 0.7}], "against_VASP": {"about": "How close VASP's PAW files can come. These are other runs than those above: r²SCAN without spin and with Fermi smearing of 0.3 eV, for the pair and its atoms, so that both codes treat spin and occupations alike. The values are free energies. VASP had its PBE-made files, a cubic box of 11 Å and the stated cutoff. Its error is against PySCF with all electrons, and includes those of its frozen cores, its overlapping spheres, its cutoff and its box, and that of PySCF's basis. The box's reached 3.5% in tests with Cs, at 3 eV. VASP's error is given as a percentage only where the all-electron repulsion is over 3 eV. A null is a run that didn't converge or finish, as VASP's may not where its spheres overlap far.", "values": [{"distance_Å": 0.8, "all_electrons_eV": 185.7, "VASP_eV": {"Sc and Cu at 400 eV": 36.18, "Sc_sv and Cu_pv at 400 eV": 386.4, "Sc_sv_GW and Cu_sv_GW at 900 eV": 272.5}, "error_in_%": {"Sc and Cu at 400 eV": -80.5, "Sc_sv and Cu_pv at 400 eV": 108.1, "Sc_sv_GW and Cu_sv_GW at 900 eV": 46.7}}, {"distance_Å": 0.9, "all_electrons_eV": 114.4, "VASP_eV": {"Sc and Cu at 400 eV": 19.47, "Sc_sv and Cu_pv at 400 eV": 223.7, "Sc_sv_GW and Cu_sv_GW at 900 eV": 150.0}, "error_in_%": {"Sc and Cu at 400 eV": -83.0, "Sc_sv and Cu_pv at 400 eV": 95.6, "Sc_sv_GW and Cu_sv_GW at 900 eV": 31.2}}, {"distance_Å": 1.0, "all_electrons_eV": 71.11, "VASP_eV": {"Sc and Cu at 400 eV": 10.29, "Sc_sv and Cu_pv at 400 eV": 123.2, "Sc_sv_GW and Cu_sv_GW at 900 eV": 83.34}, "error_in_%": {"Sc and Cu at 400 eV": -85.5, "Sc_sv and Cu_pv at 400 eV": 73.3, "Sc_sv_GW and Cu_sv_GW at 900 eV": 17.2}}, {"distance_Å": 1.1, "all_electrons_eV": 43.83, "VASP_eV": {"Sc and Cu at 400 eV": 5.95, "Sc_sv and Cu_pv at 400 eV": 67.86, "Sc_sv_GW and Cu_sv_GW at 900 eV": 47.53}, "error_in_%": {"Sc and Cu at 400 eV": -86.4, "Sc_sv and Cu_pv at 400 eV": 54.8, "Sc_sv_GW and Cu_sv_GW at 900 eV": 8.5}}, {"distance_Å": 1.2, "all_electrons_eV": 26.68, "VASP_eV": {"Sc and Cu at 400 eV": 4.11, "Sc_sv and Cu_pv at 400 eV": 37.89, "Sc_sv_GW and Cu_sv_GW at 900 eV": 27.62}, "error_in_%": {"Sc and Cu at 400 eV": -84.6, "Sc_sv and Cu_pv at 400 eV": 42.0, "Sc_sv_GW and Cu_sv_GW at 900 eV": 3.5}}, {"distance_Å": 1.3, "all_electrons_eV": 16.04, "VASP_eV": {"Sc and Cu at 400 eV": 3.316, "Sc_sv and Cu_pv at 400 eV": 21.34, "Sc_sv_GW and Cu_sv_GW at 900 eV": 16.16}, "error_in_%": {"Sc and Cu at 400 eV": -79.3, "Sc_sv and Cu_pv at 400 eV": 33.1, "Sc_sv_GW and Cu_sv_GW at 900 eV": 0.8}}, {"distance_Å": 1.4, "all_electrons_eV": 9.467, "VASP_eV": {"Sc and Cu at 400 eV": 2.805, "Sc_sv and Cu_pv at 400 eV": 12.06, "Sc_sv_GW and Cu_sv_GW at 900 eV": 9.412}, "error_in_%": {"Sc and Cu at 400 eV": -70.4, "Sc_sv and Cu_pv at 400 eV": 27.4, "Sc_sv_GW and Cu_sv_GW at 900 eV": -0.6}}, {"distance_Å": 1.5, "all_electrons_eV": 5.375, "VASP_eV": {"Sc and Cu at 400 eV": 2.17, "Sc_sv and Cu_pv at 400 eV": 6.727, "Sc_sv_GW and Cu_sv_GW at 900 eV": 5.321}, "error_in_%": {"Sc and Cu at 400 eV": -59.6, "Sc_sv and Cu_pv at 400 eV": 25.1, "Sc_sv_GW and Cu_sv_GW at 900 eV": -1.0}}, {"distance_Å": 1.6, "all_electrons_eV": 2.78, "VASP_eV": {"Sc and Cu at 400 eV": 1.298, "Sc_sv and Cu_pv at 400 eV": 3.5, "Sc_sv_GW and Cu_sv_GW at 900 eV": 2.748}}, {"distance_Å": 1.8, "all_electrons_eV": -0.038, "VASP_eV": {"Sc and Cu at 400 eV": -0.444, "Sc_sv and Cu_pv at 400 eV": 0.179, "Sc_sv_GW and Cu_sv_GW at 900 eV": -0.045}}, {"distance_Å": 2.0, "all_electrons_eV": -1.318, "VASP_eV": {"Sc and Cu at 400 eV": -1.473, "Sc_sv and Cu_pv at 400 eV": -1.242, "Sc_sv_GW and Cu_sv_GW at 900 eV": -1.319}}, {"distance_Å": 2.2, "all_electrons_eV": -1.87, "VASP_eV": {"Sc and Cu at 400 eV": -1.943, "Sc_sv and Cu_pv at 400 eV": -1.834, "Sc_sv_GW and Cu_sv_GW at 900 eV": -1.866}}]}, "notes_on_the_results": {"doubts": ["At 0.25, 1, 1.1, 1.2, 1.3, 1.4, 1.5 Å a coupled-cluster amplitude is over 0.25, so one determinant describes the pair poorly, and MP2 and CCSD(T) are less sure there."]}, "run_times": ["a free atom's levels in PySCF, in r²SCAN and then Hartree–Fock, to choose its frozen core, 2 runs (1 atoms): 3 to 15 s each on 16 vCPUs (AMD EPYC).", "all-electron runs of a free atom in PySCF: a search of its configurations in r²SCAN, and then LDA, PBE0, ωB97M-V, Hartree–Fock, MP2 and CCSD(T), 2 runs (1 atoms): 32 to 42 s each on 16 vCPUs (AMD EPYC).", "all-electron runs of the pair at each distance in PySCF: a search of its configurations in r²SCAN, and then LDA, PBE0, ωB97M-V, Hartree–Fock, MP2 and CCSD(T) (2 atoms): 3,172 s on 32 vCPUs (AMD EPYC).", "a search of the pair's configurations, in all-electron Hartree–Fock in PySCF (2 atoms): 3,363 s on 16 vCPUs (AMD EPYC).", "all-electron runs of a free atom in PySCF, from each high-spin filling of its s and d orbitals: r²SCAN, LDA, PBE0, ωB97M-V, Hartree–Fock, MP2 and CCSD(T), 2 runs (1 atoms): 25 to 57 s each on 16 vCPUs (AMD EPYC, Intel Xeon).", "all-electron r²SCAN single points without spin in PySCF, of the pair and its atoms (2 atoms): 90 s on 16 vCPUs (AMD EPYC)."]}